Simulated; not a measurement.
{"formula": "Rb2Ni(SeO4)2·6H2O", "space_group": "P2_1/c", "property": "surface energy and band edges", "of": {"face": "(1 0 -2)", "termination": "half a plane of H, with half a plane of H at 0.27 Å and H at 0.57 Å beneath it as cut"}, "method": {"name": "r²SCAN+U (U = 2.4 eV on Ni) on a slab, with HSE06 for the band edges that are marked so", "program": "dft", "known_error": "Magnets with a gap are untested, and on ten faces of other crystals ionisation energies were on average 0.8 eV too low in r²SCAN and 0.4 eV off in HSE06, and up to 1.7 and 1.1 too low. No slab in those tests had a U."}, "notes": ["The slab was started in the crystal's magnetic order, and no other was tried at the face.", "The moments are sizes, for each element's outermost atoms, however deep those lie. Each is within a sphere whose radius is about 0.4 of its atom's shortest bond, so a change in that bond at the face changes the value by that alone.", "The cut isn't flat, but goes round some atoms.", "The cut breaks 7.0 Rb–O (2.98 to 3.23 Å) bonds per nm², besides 7.0 H···O (1.70 to 1.81 Å) hydrogen bonds, for the two new faces together.", "With a U, the d or f electrons at a face may have several states, and no other was sought.", "The slab is bare and stoichiometric. A learned potential (PET-OMat) chose its cut and starting positions, from which r²SCAN+U relaxed it, with its middle held. A reconstruction may have been missed.", "The remaining notes are on the crystal's structure and ground state.", "In our tests on oxides of divalent Mn or Ni, the gap in r²SCAN with a U was mostly too narrow, by up to 1.8 eV.", "r²SCAN+U can choose the wrong magnetic order, or give one to a crystal that really has none."], "caution": "Some of these results are doubtful; see the notes after them.", "structure": {"cell": {"a": 6.348, "b": 12.548, "c": 9.255, "beta": 105.22}, "sites": [["Rb", "4e", 0.343, 0.1553, 0.6359], ["Ni", "2a", 0, 0, 0], ["H", "4e", 0.0018, 0.6821, 0.6432], ["H", "4e", 0.0715, 0.5932, 0.7659], ["H", "4e", 0.0911, 0.1246, 0.2401], ["H", "4e", 0.3121, 0.0883, 0.2051], ["H", "4e", 0.3355, 0.5543, 0.4052], ["H", "4e", 0.3227, 0.6379, 0.5269], ["Se", "4e", 0.2693, 0.6369, 0.0945], ["O", "4e", 0.0269, 0.1078, 0.8339], ["O", "4e", 0.0378, 0.6802, 0.124], ["O", "4e", 0.1606, 0.1104, 0.1592], ["O", "4e", 0.2233, 0.5643, 0.9417], ["O", "4e", 0.294, 0.5625, 0.4995], ["O", "4e", 0.4029, 0.5627, 0.2364], ["O", "4e", 0.4252, 0.7395, 0.0811]], "relaxed_in": "r²SCAN+U (U = 2.4 eV on Ni)", "starting_structure": "a measured one from the Crystallography Open Database", "slab": {"atoms": 310, "thickness_A": 20.8, "surface_cell": {"a": 12.55, "b": 13.61, "gamma": 90.0}}}, "values": {"surface_energy_J_per_m2": 0.22, "ionisation_energy_eV": 6.44, "electron_affinity_eV": 2.12, "ionisation_energy_hse06_eV": 7.26, "electron_affinity_hse06_eV": 1.7, "gap_at_face_eV": 4.32, "tensile_surface_stress_averaged_over_directions_N_per_m": 0.4, "outer_atoms_move_out_from_slab_middle_A": {"H": -0.98}, "moment_within_spheres_of_topmost_atoms_μB": {"Ni": 1.73}, "their_moment_within_spheres_in_the_crystal_μB": {"Ni": 1.74}}, "ground_state": {"method": "r²SCAN+U", "program": "dft", "energy_above_hull_meV_per_atom": 0, "magnetic_order": "ferromagnetic", "kind_of_order_is_decided_in_this_method": false}, "notes_on_the_results": {"notes": ["Relaxing moves H atoms by up to 1.5 Å, so the values are of a face that has rearranged, and may no longer end as it was cut.", "The remaining notes are on the crystal's structure and ground state.", "The magnetic order is undecided, since the lowest states are too close to rank with confidence."]}, "run_times": {"this_property": ["The learned potential PET-OMat, first guess at the structure, which DFT may not use (62 atoms): 14 s on 4 vCPUs (AMD EPYC).", "The learned potential PET-OMat, screening and relaxations of candidate slabs, 5 runs: from 15 s (at most 96 atoms) to 35 min (at most 200 atoms, 13 faces) on 16 vCPUs (AMD EPYC), summing to 52 min.", "r²SCAN+U relaxation in a fixed cell, 6 runs (spin-polarised, cell with vacuum): from 46 s (62 atoms, 6 k-points, 7 steps) to 14 min (310 atoms, 4 k-points, 6 steps) on 16 vCPUs, summing to 30 min.", "r²SCAN+U single point, 12 runs (spin-polarised): from 22 s (62 atoms, 24 k-points) to 6.7 min (310 atoms, 4 k-points, cell with vacuum) on 16 vCPUs, summing to 22 min.", "r²SCAN+U single point with band energies, 5 runs (spin-polarised): from 16 s (62 atoms, 12 k-points, bands at 1 k-point) to 14 min (310 atoms, 4 k-points, bands at 12 k-points, cell with vacuum) on 16 vCPUs, summing to 26 min.", "HSE06 single point with band energies (62 atoms, 12 k-points, bands at 1 k-point, spin-polarised): 77 s on 32 vCPUs (Intel Xeon).", "HSE06 single point, 3 runs (spin-polarised, cell with vacuum): from 2.4 min (62 atoms, 4 k-points) to 6.7 min (186 atoms, 1 k-point) on 16 vCPUs (Intel Xeon), summing to 15 min.", "Together these used 39 vCPU-hours.", "These runs were for 3 cuts of its faces together."]}}